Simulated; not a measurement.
{"formula": "IrZn2Si", "space_group": "P6_3/mmc", "property": "plasma frequency and Fermi velocity", "method": {"name": "r²SCAN", "program": "The DFT code and BoltzTraP2 26.3.1", "known_error": "In our tests on 28 metals, its plasma frequencies missed the measured ones by 13% in the median and were mostly too high, most of all in the magnets Fe and FeSn, at 1.7 and 2.6 times the measured."}, "notes": ["BoltzTraP2 interpolated the bands from 150 irreducible k-points. The sums over the Fermi surface are at 300 K, without spin–orbit coupling. The plasma frequency is Drude's, unscreened. All electrons are taken to have one mean free path λ, which isn't calculated. Correlations that make electrons heavier are left out."], "values": {"plasma_frequency_eV": 5.78, "rms_fermi_velocity_1e5_m_per_s": 10.8, "resistivity_times_mean_free_path_1e-16_ohm_m2": 16.6, "lowest_plasma_frequency_eV": 2.73, "highest_plasma_frequency_eV": 6.81, "resistivity_times_mean_free_path_along_best_axis_1e-16_ohm_m2": 12.1, "resistivity_times_mean_free_path_along_worst_axis_1e-16_ohm_m2": 65.1}, "structure": {"cell": {"a": 4.048, "c": 8.275}, "sites": [["Ir", "2c", "1/3", "2/3", 0.25], ["Zn", "4f", "1/3", "2/3", 0.5727], ["Si", "2b", 0, 0, 0.25]], "relaxed_in": "r²SCAN", "starting_structure": "a calculated one from the Open Quantum Materials Database"}, "ground_state": {"method": "r²SCAN", "program": "dft", "energy_above_hull_meV_per_atom": 0, "magnetic_order": "none"}, "notes_on_the_results": {"notes": ["The plasma frequency is 6.81 eV in the ab plane and 2.73 along c, with a root mean square of 5.78. On their own k-mesh, these sums have 0.16 states per eV and atom at the Fermi level.", "The resistivity times λ is 12.1 × 10⁻¹⁶ Ω m² in the ab plane and 65.1 along c, with a harmonic mean of 16.6."]}, "run_times": {"this_property": ["r²SCAN single point with band energies, 2 runs (8 atoms, 500 k-points): 14 s (bands at 76 k-points) and 18 s (bands at 150 k-points) on 4 vCPUs (AMD EPYC).", "r²SCAN single point with band energies (8 atoms, 500 k-points, bands at 320 k-points): 7 s on 16 vCPUs (AMD EPYC).", "BoltzTraP2, band interpolation and Boltzmann transport, 2 runs (8 atoms, 4 bands): 9 s (150 irreducible k-points) and 11 s (76 irreducible k-points) on 4 vCPUs (Intel Xeon).", "Together these used 5.3 vCPU-minutes."]}}